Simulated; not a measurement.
{"formula": "La2Rh4Ga3Ge", "space_group": "P-4m2", "property": "plasma frequency and Fermi velocity", "method": {"name": "r²SCAN", "program": "The DFT code and BoltzTraP2 26.3.1", "known_error": "In our tests on 28 metals, its plasma frequencies missed the measured ones by 13% in the median and were mostly too high, most of all in the magnets Fe and FeSn, at 1.7 and 2.6 times the measured."}, "notes": ["BoltzTraP2 interpolated the bands from 680 irreducible k-points. The sums over the Fermi surface are at 300 K, without spin–orbit coupling. The plasma frequency is Drude's, unscreened. All electrons are taken to have one mean free path λ, which isn't calculated. Correlations that make electrons heavier are left out."], "structure": {"cell": {"a": 4.369, "c": 9.844}, "sites": [["La", "2g", 0, 0.5, 0.242], ["Rh", "1a", 0, 0, 0], ["Rh", "1b", 0.5, 0.5, 0], ["Rh", "2g", 0, 0.5, 0.623], ["Ga", "1c", 0.5, 0.5, 0.5], ["Ga", "2g", 0, 0.5, 0.877], ["Ge", "1d", 0, 0, 0.5]], "relaxed_in": "r²SCAN", "starting_structure": "a calculated one from the Alexandria database"}, "values": {"plasma_frequency_eV": 3.54, "rms_fermi_velocity_1e5_m_per_s": 4.08, "resistivity_times_mean_free_path_1e-16_ohm_m2": 17.5, "lowest_plasma_frequency_eV": 2.33, "highest_plasma_frequency_eV": 4.01, "resistivity_times_mean_free_path_along_best_axis_1e-16_ohm_m2": 13.9, "resistivity_times_mean_free_path_along_worst_axis_1e-16_ohm_m2": 36.4}, "ground_state": {"method": "r²SCAN", "program": "dft", "energy_above_hull_meV_per_atom": 37, "magnetic_order": "none"}, "notes_on_the_results": {"notes": ["The plasma frequency is 4.01 eV in the ab plane and 2.33 along c, with a root mean square of 3.54. On their own k-mesh, these sums have 0.54 states per eV and atom at the Fermi level.", "The resistivity times λ is 13.9 × 10⁻¹⁶ Ω m² in the ab plane and 36.4 along c, with a harmonic mean of 17.5."]}, "run_times": {"this_property": ["r²SCAN single point with band energies (10 atoms, 256 k-points, bands at 50 k-points): 26 s on 4 vCPUs (AMD EPYC).", "r²SCAN single point with band energies, 6 runs (10 atoms, 256 k-points): from 9 s (bands at 126 k-points) to 28 s (bands at 320 k-points) on 16 vCPUs (AMD EPYC), summing to 2.1 min.", "BoltzTraP2, band interpolation and Boltzmann transport, 4 runs (10 atoms, 10 bands): from 4 s (50 irreducible k-points) to 7 s (680 irreducible k-points) on 4 vCPUs (AMD EPYC), summing to 19 s.", "Together these used 36 vCPU-minutes."]}}